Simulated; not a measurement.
{"material": "amorphous Sc₀.₈Pr₀.₂O₁.₅ on GaN", "family": "amorphous insulators on GaN and silicon carbide", "design": {"channel": "GaN", "host": "Sc", "guest": "Pr", "share": 0.2, "nitrogen": 0}, "what": "one periodic stack of amorphous Sc₀.₈Pr₀.₂O₁.₅ and GaN(0001), with two interfaces", "formula": "Ga120Pr9Sc35H18N120O75", "method": "Quenched from the melt with the learned potential PET-MAD, and partly relaxed in r²SCAN (our DFT code) with the channel's inner planes held. The barriers use this stack's line-up, HSE06 edges for the channel, and dielectric-dependent PBE0 edges for the vibrating glass. The channel is two mirrored halves, whose backs are capped with hydrogen and face each other across a gap.", "check_against_measurements": {"summary": "Barriers for holes were compared with 18 photoemission values from three groups, mostly of simple oxides on GaN. A change of insulator within one group's values was 0.63 eV off, against 1.03 eV for predicting no change, but among the metal oxides alone it was hardly better than predicting no change. Barriers for electrons failed the same check (1.6 eV off, no better than no change), and oxynitrides, the interface's own dipole and the other properties are unchecked.", "properties": {"barrier for holes": {"bar": "missed, with an error in a change of 0.63 eV, where 0.5 was allowed and predicting no change gives 1.03", "least_change_taken_as_resolved": "0.65 eV"}}, "failed": {"barrier for electrons": "an error in a change of 1.63 eV, against a bar of 0.50 and 1.60 for predicting no change"}}, "known_limit": "Against 12 measured cases on GaN and SiC, ten of this method's conduction edges were within about 0.8 eV, as often high as low. MgO's was about 3 eV too low, and that of an oxide of Al and Ti 1.5 eV too high. So a change in the barrier for electrons between insulators was no better than predicting none. Where our DFT code holds a lanthanide's 4f shell in the core, it uses pslibrary's PAW files with an added f projector. That projector was set by agreement with VASP, so a repeat in VASP isn't wholly independent.", "caveats": ["The learned potential treated Pr as La. DFT has Pr with its 4f shell in the core, so the edges leave out any 4f levels.", "By our own rule, a cell is partly crystallised if its cations' strongest Bragg peak is over half a perfect crystal's. Glassy ones have 0.15 to 0.4 of it, and some lie between.", "The hybrid's gaps of these glasses can miss those of real films by about 2 eV either way. Silica's is 9.9 eV against a measured 8.9 (Afanas'ev and Stesmans, 2000), and MgO's barriers on GaN are 2.3 eV for holes and 0.1 for electrons, against a measured 1.2 and 2.8 (Supardan and colleagues, 2019)."], "quench_ps": 13.8, "partly_crystallised": false, "strongest_bragg_peak_of_the_cations": 0.313, "barriers_ev": {"electrons": 2.052, "holes": 0.503}, "r2scan_gap_at_one_k_point_ev": 2.307, "largest_force_left_ev_angstrom": 0.294, "structure_from_learned_potential": {"lattice_angstrom": [[9.567, 5.524, 0.0], [-9.567, 5.524, 0.0], [0.0, 0.0, 47.601]], "sites_fractional": [["Ga", 0.0015, 0.4993, 0.5881], ["Ga", 0.1682, 0.8308, 0.5808], ["Ga", 0.0039, 0.9985, 0.5898], ["Ga", 0.1672, 0.3336, 0.5906], ["Ga", 0.3397, 0.6715, 0.5928], ["Ga", 0.3326, 0.1685, 0.5905], ["Ga", 0.5044, 0.5011, 0.59], ["Ga", 0.6712, 0.8367, 0.5878], ["Ga", 0.5058, 0.0015, 0.5904], ["Ga", 0.6689, 0.3362, 0.5909], ["Ga", 0.837, 0.6646, 0.5888], ["Ga", 0.8354, 0.1655, 0.5872], ["N", 0.1727, 0.6659, 0.5754], ["N", 0.3362, 0.0011, 0.577], ["N", 0.1687, 0.1682, 0.5761], ["N", 0.3357, 0.5025, 0.578], ["N", 0.5014, 0.8345, 0.576], ["N", 0.5013, 0.3322, 0.5765], ["N", 0.6706, 0.6675, 0.5756], ["N", 0.8388, 0.9997, 0.5749], ["N", 0.6678, 0.1696, 0.5762], ["N", 0.8337, 0.4977, 0.5754], ["N", 0.0018, 0.8324, 0.575], ["N", 0.0026, 0.3339, 0.5753], ["Ga", 0.168, 0.6643, 0.534], ["Ga", 0.3363, 0.0028, 0.5344], ["Ga", 0.167, 0.1674, 0.5352], ["Ga", 0.3337, 0.5004, 0.536], ["Ga", 0.4996, 0.833, 0.5352], ["Ga", 0.5007, 0.3336, 0.5353], ["Ga", 0.6666, 0.6664, 0.5348], ["Ga", 0.834, 0.9998, 0.5344], ["Ga", 0.6668, 0.1676, 0.5351], ["Ga", 0.8326, 0.499, 0.5347], ["Ga", 0.998, 0.8334, 0.5337], ["Ga", 0.0007, 0.3331, 0.5346], ["N", 0.0, 0.5, 0.5214], ["N", 0.1667, 0.8333, 0.5214], ["N", 0.0, 0.0, 0.5214], ["N", 0.1667, 0.3333, 0.5214], ["N", 0.3333, 0.6667, 0.5214], ["N", 0.3333, 0.1667, 0.5214], ["N", 0.5, 0.5, 0.5214], ["N", 0.6667, 0.8333, 0.5214], ["N", 0.5, 0.0, 0.5214], ["N", 0.6667, 0.3333, 0.5214], ["N", 0.8333, 0.6667, 0.5214], ["N", 0.8333, 0.1667, 0.5214], ["Ga", 0.0, 0.5, 0.4803], ["Ga", 0.1667, 0.8333, 0.4803], ["Ga", 0.0, 0.0, 0.4803], ["Ga", 0.1667, 0.3333, 0.4803], ["Ga", 0.3333, 0.6667, 0.4803], ["Ga", 0.3333, 0.1667, 0.4803], ["Ga", 0.5, 0.5, 0.4803], ["Ga", 0.6667, 0.8333, 0.4803], ["Ga", 0.5, 0.0, 0.4803], ["Ga", 0.6667, 0.3333, 0.4803], ["Ga", 0.8333, 0.6667, 0.4803], ["Ga", 0.8333, 0.1667, 0.4803], ["N", 0.1667, 0.6667, 0.4669], ["N", 0.3333, 1.0, 0.4669], ["N", 0.1667, 0.1667, 0.4669], ["N", 0.3333, 0.5, 0.4669], ["N", 0.5, 0.8333, 0.4669], ["N", 0.5, 0.3333, 0.4669], ["N", 0.6667, 0.6667, 0.4669], ["N", 0.8333, 1.0, 0.4669], ["N", 0.6667, 0.1667, 0.4669], ["N", 0.8333, 0.5, 0.4669], ["N", 0.0, 0.8333, 0.4669], ["N", 1.0, 0.3333, 0.4669], ["Ga", 0.1667, 0.6667, 0.4258], ["Ga", 0.3333, 1.0, 0.4258], ["Ga", 0.1667, 0.1667, 0.4258], ["Ga", 0.3333, 0.5, 0.4258], ["Ga", 0.5, 0.8333, 0.4258], ["Ga", 0.5, 0.3333, 0.4258], ["Ga", 0.6667, 0.6667, 0.4258], ["Ga", 0.8333, 1.0, 0.4258], ["Ga", 0.6667, 0.1667, 0.4258], ["Ga", 0.8333, 0.5, 0.4258], ["Ga", 0.0, 0.8333, 0.4258], ["Ga", 1.0, 0.3333, 0.4258], ["N", 0.0, 0.5, 0.4123], ["N", 0.1667, 0.8333, 0.4123], ["N", 0.0, 0.0, 0.4123], ["N", 0.1667, 0.3333, 0.4123], ["N", 0.3333, 0.6667, 0.4123], ["N", 0.3333, 0.1667, 0.4123], ["N", 0.5, 0.5, 0.4123], ["N", 0.6667, 0.8333, 0.4123], ["N", 0.5, 0.0, 0.4123], ["N", 0.6667, 0.3333, 0.4123], ["N", 0.8333, 0.6667, 0.4123], ["N", 0.8333, 0.1667, 0.4123], ["Ga", 0.0, 0.5, 0.3712], ["Ga", 0.1667, 0.8333, 0.3712], ["Ga", 0.0, 0.0, 0.3712], ["Ga", 0.1667, 0.3333, 0.3712], ["Ga", 0.3333, 0.6667, 0.3712], ["Ga", 0.3333, 0.1667, 0.3712], ["Ga", 0.5, 0.5, 0.3712], ["Ga", 0.6667, 0.8333, 0.3712], ["Ga", 0.5, 0.0, 0.3712], ["Ga", 0.6667, 0.3333, 0.3712], ["Ga", 0.8333, 0.6667, 0.3712], ["Ga", 0.8333, 0.1667, 0.3712], ["N", 0.1667, 0.6667, 0.3577], ["N", 0.3333, 1.0, 0.3577], ["N", 0.1667, 0.1667, 0.3577], ["N", 0.3333, 0.5, 0.3577], ["N", 0.5, 0.8333, 0.3577], ["N", 0.5, 0.3333, 0.3577], ["N", 0.6667, 0.6667, 0.3577], ["N", 0.8333, 1.0, 0.3577], ["N", 0.6667, 0.1667, 0.3577], ["N", 0.8333, 0.5, 0.3577], ["N", 0.0, 0.8333, 0.3577], ["N", 1.0, 0.3333, 0.3577], ["H", 0.3333, 1.0, 0.3363], ["H", 0.1667, 0.1667, 0.3363], ["H", 0.3333, 0.5, 0.3363], ["H", 0.5, 0.8333, 0.3363], ["H", 0.6667, 0.6667, 0.3363], ["H", 0.6667, 0.1667, 0.3363], ["H", 0.8333, 0.5, 0.3363], ["H", 0.0, 0.8333, 0.3363], ["H", 1.0, 0.3333, 0.3363], ["Ga", 0.0016, 0.5021, 0.9987], ["Ga", 0.1665, 0.8321, 0.0012], ["Ga", 0.0012, 0.0022, 0.0004], ["Ga", 0.1687, 0.3324, 0.999], ["Ga", 0.3334, 0.6653, 0.0009], ["Ga", 0.3316, 0.1662, 0.9984], ["Ga", 0.4992, 0.4999, 0.9984], ["Ga", 0.665, 0.8358, 0.9979], ["Ga", 0.4974, 0.9993, 0.9998], ["Ga", 0.6649, 0.3352, 0.9985], ["Ga", 0.8325, 0.6676, 0.0074], ["Ga", 0.8318, 0.1684, 0.0084], ["N", 0.1662, 0.6651, 0.014], ["N", 0.3319, 0.0015, 0.0138], ["N", 0.1665, 0.1673, 0.0137], ["N", 0.3334, 0.499, 0.0136], ["N", 0.5002, 0.8339, 0.0136], ["N", 0.4985, 0.334, 0.0128], ["N", 0.6651, 0.6683, 0.013], ["N", 0.8317, 0.9997, 0.0135], ["N", 0.6641, 0.1677, 0.0138], ["N", 0.8344, 0.5004, 0.0134], ["N", 0.9994, 0.8344, 0.0144], ["N", 0.0014, 0.3351, 0.0132], ["Ga", 0.1671, 0.6666, 0.0547], ["Ga", 0.3334, 0.0011, 0.0544], ["Ga", 0.1679, 0.1675, 0.0543], ["Ga", 0.3336, 0.4999, 0.0544], ["Ga", 0.4999, 0.8335, 0.0543], ["Ga", 0.4991, 0.3333, 0.0538], ["Ga", 0.664, 0.6664, 0.0549], ["Ga", 0.8329, 0.9977, 0.0553], ["Ga", 0.6638, 0.1665, 0.0554], ["Ga", 0.8335, 0.4981, 0.0551], ["Ga", 0.0018, 0.8349, 0.0557], ["Ga", 0.003, 0.3358, 0.0552], ["N", 0.0, 0.5, 0.068], ["N", 0.1667, 0.8333, 0.068], ["N", 0.0, 0.0, 0.068], ["N", 0.1667, 0.3333, 0.068], ["N", 0.3333, 0.6667, 0.068], ["N", 0.3333, 0.1667, 0.068], ["N", 0.5, 0.5, 0.068], ["N", 0.6667, 0.8333, 0.068], ["N", 0.5, 0.0, 0.068], ["N", 0.6667, 0.3333, 0.068], ["N", 0.8333, 0.6667, 0.068], ["N", 0.8333, 0.1667, 0.068], ["Ga", 0.0, 0.5, 0.1091], ["Ga", 0.1667, 0.8333, 0.1091], ["Ga", 0.0, 0.0, 0.1091], ["Ga", 0.1667, 0.3333, 0.1091], ["Ga", 0.3333, 0.6667, 0.1091], ["Ga", 0.3333, 0.1667, 0.1091], ["Ga", 0.5, 0.5, 0.1091], ["Ga", 0.6667, 0.8333, 0.1091], ["Ga", 0.5, 0.0, 0.1091], ["Ga", 0.6667, 0.3333, 0.1091], ["Ga", 0.8333, 0.6667, 0.1091], ["Ga", 0.8333, 0.1667, 0.1091], ["N", 0.1667, 0.6667, 0.1226], ["N", 0.3333, 1.0, 0.1226], ["N", 0.1667, 0.1667, 0.1226], ["N", 0.3333, 0.5, 0.1226], ["N", 0.5, 0.8333, 0.1226], ["N", 0.5, 0.3333, 0.1226], ["N", 0.6667, 0.6667, 0.1226], ["N", 0.8333, 1.0, 0.1226], ["N", 0.6667, 0.1667, 0.1226], ["N", 0.8333, 0.5, 0.1226], ["N", 0.0, 0.8333, 0.1226], ["N", 1.0, 0.3333, 0.1226], ["Ga", 0.1667, 0.6667, 0.1637], ["Ga", 0.3333, 1.0, 0.1637], ["Ga", 0.1667, 0.1667, 0.1637], ["Ga", 0.3333, 0.5, 0.1637], ["Ga", 0.5, 0.8333, 0.1637], ["Ga", 0.5, 0.3333, 0.1637], ["Ga", 0.6667, 0.6667, 0.1637], ["Ga", 0.8333, 1.0, 0.1637], ["Ga", 0.6667, 0.1667, 0.1637], ["Ga", 0.8333, 0.5, 0.1637], ["Ga", 0.0, 0.8333, 0.1637], ["Ga", 1.0, 0.3333, 0.1637], ["N", 0.0, 0.5, 0.1771], ["N", 0.1667, 0.8333, 0.1771], ["N", 0.0, 0.0, 0.1771], ["N", 0.1667, 0.3333, 0.1771], ["N", 0.3333, 0.6667, 0.1771], ["N", 0.3333, 0.1667, 0.1771], ["N", 0.5, 0.5, 0.1771], ["N", 0.6667, 0.8333, 0.1771], ["N", 0.5, 0.0, 0.1771], ["N", 0.6667, 0.3333, 0.1771], ["N", 0.8333, 0.6667, 0.1771], ["N", 0.8333, 0.1667, 0.1771], ["Ga", 0.0, 0.5, 0.2182], ["Ga", 0.1667, 0.8333, 0.2182], ["Ga", 0.0, 0.0, 0.2182], ["Ga", 0.1667, 0.3333, 0.2182], ["Ga", 0.3333, 0.6667, 0.2182], ["Ga", 0.3333, 0.1667, 0.2182], ["Ga", 0.5, 0.5, 0.2182], ["Ga", 0.6667, 0.8333, 0.2182], ["Ga", 0.5, 0.0, 0.2182], ["Ga", 0.6667, 0.3333, 0.2182], ["Ga", 0.8333, 0.6667, 0.2182], ["Ga", 0.8333, 0.1667, 0.2182], ["N", 0.1667, 0.6667, 0.2317], ["N", 0.3333, 1.0, 0.2317], ["N", 0.1667, 0.1667, 0.2317], ["N", 0.3333, 0.5, 0.2317], ["N", 0.5, 0.8333, 0.2317], ["N", 0.5, 0.3333, 0.2317], ["N", 0.6667, 0.6667, 0.2317], ["N", 0.8333, 1.0, 0.2317], ["N", 0.6667, 0.1667, 0.2317], ["N", 0.8333, 0.5, 0.2317], ["N", 0.0, 0.8333, 0.2317], ["N", 1.0, 0.3333, 0.2317], ["H", 0.3333, 1.0, 0.2531], ["H", 0.1667, 0.1667, 0.2531], ["H", 0.3333, 0.5, 0.2531], ["H", 0.5, 0.8333, 0.2531], ["H", 0.6667, 0.6667, 0.2531], ["H", 0.6667, 0.1667, 0.2531], ["H", 0.8333, 0.5, 0.2531], ["H", 0.0, 0.8333, 0.2531], ["H", 1.0, 0.3333, 0.2531], ["O", 0.7055, 0.2495, 0.7137], ["Sc", 0.0225, 0.0277, 0.7143], ["Sc", 0.8616, 0.7289, 0.7791], ["O", 0.0411, 0.6384, 0.6783], ["O", 0.8749, 0.0729, 0.7373], ["O", 0.766, 0.5944, 0.6803], ["O", 0.6797, 0.0469, 0.6801], ["O", 0.1326, 0.6646, 0.8066], ["O", 0.9808, 0.7926, 0.9185], ["O", 0.4368, 0.4043, 0.684], ["O", 0.2381, 0.4216, 0.8438], ["Sc", 0.1035, 0.4934, 0.8297], ["O", 0.1624, 0.6616, 0.915], ["Sc", 0.5298, 0.8523, 0.6523], ["O", 0.8454, 0.6624, 0.6272], ["O", 0.706, 0.1381, 0.9013], ["O", 0.3182, 0.4227, 0.7608], ["O", 0.3178, 0.9364, 0.7878], ["O", 0.4928, 0.8554, 0.8022], ["Sc", 0.3463, 0.3473, 0.9382], ["Sc", 0.8745, 0.5238, 0.6526], ["O", 0.5669, 0.711, 0.6761], ["O", 0.776, 0.916, 0.8993], ["O", 0.2279, 0.4609, 0.7108], ["Pr", 0.9158, 0.8429, 0.8771], ["Sc", 0.5326, 0.0739, 0.7071], ["O", 0.3352, 0.1652, 0.6291], ["Sc", 0.3477, 0.5771, 0.8731], ["O", 0.5384, 0.717, 0.8653], ["Sc", 0.2815, 0.3765, 0.8038], ["O", 0.3195, 0.168, 0.9597], ["O", 0.7159, 0.177, 0.7795], ["O", 0.4148, 0.2833, 0.9057], ["Sc", 0.7136, 0.869, 0.7375], ["O", 0.2522, 0.176, 0.8027], ["O", 0.3437, 0.6939, 0.6317], ["Pr", 0.2634, 0.9576, 0.6584], ["Sc", 0.136, 0.9723, 0.9383], ["O", 0.664, 0.8381, 0.96], ["O", 0.5449, 0.4298, 0.7348], ["O", 0.1497, 0.9031, 0.8621], ["O", 0.4855, 0.998, 0.9618], ["O", 0.0744, 0.9104, 0.7748], ["O", 0.5449, 0.6673, 0.7321], ["Pr", 0.1517, 0.4989, 0.6593], ["O", 0.0103, 0.5024, 0.9607], ["O", 0.4558, 0.8119, 0.9125], ["O", 0.3926, 0.8756, 0.6824], ["O", 0.9254, 0.0807, 0.801], ["Sc", 0.545, 0.5563, 0.7674], ["O", 0.0064, 0.3204, 0.9125], ["Pr", 0.3834, 0.7147, 0.7135], ["O", 0.0328, 0.0732, 0.8509], ["Sc", 0.9743, 0.6177, 0.93], ["Sc", 0.1524, 0.4799, 0.9356], ["O", 0.6678, 0.8302, 0.6264], ["O", 0.8816, 0.8048, 0.8202], ["O", 0.5196, 0.0077, 0.6291], ["Sc", 0.5998, 0.5729, 0.7018], ["O", 0.1568, 0.8236, 0.963], ["O", 0.2051, 0.1521, 0.7345], ["Sc", 0.6049, 0.9318, 0.8818], ["Sc", 0.3304, 0.3472, 0.7215], ["Sc", 0.5238, 0.0048, 0.7727], ["O", 0.0929, 0.3787, 0.7927], ["Sc", 0.8985, 0.1943, 0.7714], ["O", 0.9527, 0.3463, 0.7412], ["O", 0.725, 0.9977, 0.8466], ["O", 0.4696, 0.546, 0.8061], ["O", 0.0061, 0.153, 0.6862], ["O", 0.9526, 0.6568, 0.7473], ["O", 0.8486, 0.8249, 0.7181], ["O", 0.5343, 0.5017, 0.6283], ["O", 0.7087, 0.5346, 0.7819], ["O", 0.2284, 0.6664, 0.7491], ["Sc", 0.3272, 0.8328, 0.9419], ["O", 0.4943, 0.5129, 0.9597], ["Sc", 0.9577, 0.721, 0.7055], ["Sc", 0.4845, 0.3172, 0.6517], ["O", 0.4277, 0.9348, 0.8599], ["Sc", 0.8641, 0.3292, 0.8893], ["Pr", 0.2551, 0.1453, 0.8729], ["O", 0.9328, 0.3409, 0.8487], ["Sc", 0.504, 0.6912, 0.9382], ["O", 0.5553, 0.9282, 0.7367], ["Pr", 0.723, 0.3715, 0.7527], ["Sc", 0.1551, 0.4629, 0.7513], ["Sc", 0.1414, 0.7541, 0.7711], ["Pr", 0.8927, 0.0803, 0.9301], ["O", 0.1416, 0.3241, 0.6293], ["O", 0.2375, 0.6609, 0.8558], ["O", 0.3363, 0.6664, 0.9618], ["Sc", 0.9077, 0.147, 0.8394], ["O", 0.8297, 0.147, 0.6255], ["Sc", 0.6859, 0.6788, 0.6448], ["O", 0.462, 0.1199, 0.7478], ["O", 0.8448, 0.4834, 0.9027], ["O", 0.0178, 0.9965, 0.6279], ["Sc", 0.7008, 0.1805, 0.6493], ["Pr", 0.6401, 0.7844, 0.821], ["Sc", 0.3318, 0.8315, 0.8239], ["O", 0.1068, 0.9181, 0.6951], ["O", 0.334, 0.5062, 0.9138], ["Sc", 0.2786, 0.0846, 0.7675], ["O", 0.9989, 0.9995, 0.9626], ["O", 0.8916, 0.338, 0.6693], ["Sc", 0.0439, 0.999, 0.8116], ["O", 0.0934, 0.0747, 0.9074], ["O", 0.6767, 0.342, 0.6314], ["O", 0.0158, 0.5245, 0.6257], ["O", 0.6692, 0.3353, 0.9613], ["O", 0.4685, 0.1527, 0.6756], ["Pr", 0.5419, 0.1851, 0.9287], ["Sc", 0.9895, 0.1399, 0.6447], ["Sc", 0.8648, 0.2175, 0.7042], ["O", 0.1742, 0.3385, 0.9604], ["O", 0.7131, 0.7789, 0.7733], ["O", 0.3032, 0.9699, 0.9148], ["Sc", 0.2525, 0.8251, 0.883]]}, "structure_after_r2scan": {"lattice_angstrom": [[9.567, 5.524, 0.0], [-9.567, 5.524, 0.0], [0.0, 0.0, 47.601]], "sites_fractional": [["Ga", 0.9983, 0.497, 0.5882], ["Ga", 0.1665, 0.83, 0.5812], ["Ga", 0.0015, 0.9994, 0.5909], ["Ga", 0.1649, 0.3322, 0.5911], ["Ga", 0.3361, 0.669, 0.5927], ["Ga", 0.3303, 0.1662, 0.5905], ["Ga", 0.5012, 0.4978, 0.5901], ["Ga", 0.6676, 0.8342, 0.5881], ["Ga", 0.5038, 0.9999, 0.5909], ["Ga", 0.667, 0.3332, 0.5914], ["Ga", 0.8336, 0.6647, 0.5887], ["Ga", 0.8333, 0.1624, 0.5866], ["N", 0.1692, 0.6641, 0.5754], ["N", 0.335, 0.9997, 0.5767], ["N", 0.1669, 0.1674, 0.5762], ["N", 0.3334, 0.5005, 0.5779], ["N", 0.4986, 0.8329, 0.576], ["N", 0.5001, 0.3299, 0.5766], ["N", 0.6668, 0.6652, 0.5756], ["N", 0.836, 0.9961, 0.5747], ["N", 0.6661, 0.1678, 0.5761], ["N", 0.8307, 0.497, 0.5756], ["N", 0.0004, 0.833, 0.5755], ["N", 0.0008, 0.3323, 0.5752], ["Ga", 0.1677, 0.6643, 0.5342], ["Ga", 0.3362, 0.0027, 0.5347], ["Ga", 0.1666, 0.1673, 0.5355], ["Ga", 0.3333, 0.5001, 0.5362], ["Ga", 0.4993, 0.833, 0.5354], ["Ga", 0.5006, 0.3333, 0.5356], ["Ga", 0.6661, 0.6662, 0.535], ["Ga", 0.8338, 0.999, 0.5345], ["Ga", 0.6664, 0.1676, 0.5352], ["Ga", 0.832, 0.4988, 0.535], ["Ga", 0.9978, 0.8337, 0.5342], ["Ga", 0.0008, 0.3331, 0.5348], ["N", 0.0, 0.5, 0.5214], ["N", 0.1667, 0.8333, 0.5214], ["N", 0.0, 0.0, 0.5214], ["N", 0.1667, 0.3333, 0.5214], ["N", 0.3333, 0.6667, 0.5214], ["N", 0.3333, 0.1667, 0.5214], ["N", 0.5, 0.5, 0.5214], ["N", 0.6667, 0.8333, 0.5214], ["N", 0.5, 0.0, 0.5214], ["N", 0.6667, 0.3333, 0.5214], ["N", 0.8333, 0.6667, 0.5214], ["N", 0.8333, 0.1667, 0.5214], ["Ga", 0.0, 0.5, 0.4803], ["Ga", 0.1667, 0.8333, 0.4803], ["Ga", 0.0, 0.0, 0.4803], ["Ga", 0.1667, 0.3333, 0.4803], ["Ga", 0.3333, 0.6667, 0.4803], ["Ga", 0.3333, 0.1667, 0.4803], ["Ga", 0.5, 0.5, 0.4803], ["Ga", 0.6667, 0.8333, 0.4803], ["Ga", 0.5, 0.0, 0.4803], ["Ga", 0.6667, 0.3333, 0.4803], ["Ga", 0.8333, 0.6667, 0.4803], ["Ga", 0.8333, 0.1667, 0.4803], ["N", 0.1667, 0.6667, 0.4669], ["N", 0.3333, 1.0, 0.4669], ["N", 0.1667, 0.1667, 0.4669], ["N", 0.3333, 0.5, 0.4669], ["N", 0.5, 0.8333, 0.4669], ["N", 0.5, 0.3333, 0.4669], ["N", 0.6667, 0.6667, 0.4669], ["N", 0.8333, 1.0, 0.4669], ["N", 0.6667, 0.1667, 0.4669], ["N", 0.8333, 0.5, 0.4669], ["N", 0.0, 0.8333, 0.4669], ["N", 1.0, 0.3333, 0.4669], ["Ga", 0.1667, 0.6667, 0.4258], ["Ga", 0.3333, 1.0, 0.4258], ["Ga", 0.1667, 0.1667, 0.4258], ["Ga", 0.3333, 0.5, 0.4258], ["Ga", 0.5, 0.8333, 0.4258], ["Ga", 0.5, 0.3333, 0.4258], ["Ga", 0.6667, 0.6667, 0.4258], ["Ga", 0.8333, 1.0, 0.4258], ["Ga", 0.6667, 0.1667, 0.4258], ["Ga", 0.8333, 0.5, 0.4258], ["Ga", 0.0, 0.8333, 0.4258], ["Ga", 1.0, 0.3333, 0.4258], ["N", 0.0, 0.5, 0.4123], ["N", 0.1667, 0.8333, 0.4123], ["N", 0.0, 0.0, 0.4123], ["N", 0.1667, 0.3333, 0.4123], ["N", 0.3333, 0.6667, 0.4123], ["N", 0.3333, 0.1667, 0.4123], ["N", 0.5, 0.5, 0.4123], ["N", 0.6667, 0.8333, 0.4123], ["N", 0.5, 0.0, 0.4123], ["N", 0.6667, 0.3333, 0.4123], ["N", 0.8333, 0.6667, 0.4123], ["N", 0.8333, 0.1667, 0.4123], ["Ga", 0.0, 0.5, 0.3712], ["Ga", 0.1667, 0.8333, 0.3712], ["Ga", 0.0, 0.0, 0.3712], ["Ga", 0.1667, 0.3333, 0.3712], ["Ga", 0.3333, 0.6667, 0.3712], ["Ga", 0.3333, 0.1667, 0.3712], ["Ga", 0.5, 0.5, 0.3712], ["Ga", 0.6667, 0.8333, 0.3712], ["Ga", 0.5, 0.0, 0.3712], ["Ga", 0.6667, 0.3333, 0.3712], ["Ga", 0.8333, 0.6667, 0.3712], ["Ga", 0.8333, 0.1667, 0.3712], ["N", 0.1667, 0.6667, 0.3577], ["N", 0.3333, 1.0, 0.3577], ["N", 0.1667, 0.1667, 0.3577], ["N", 0.3333, 0.5, 0.3577], ["N", 0.5, 0.8333, 0.3577], ["N", 0.5, 0.3333, 0.3577], ["N", 0.6667, 0.6667, 0.3577], ["N", 0.8333, 1.0, 0.3577], ["N", 0.6667, 0.1667, 0.3577], ["N", 0.8333, 0.5, 0.3577], ["N", 0.0, 0.8333, 0.3577], ["N", 1.0, 0.3333, 0.3577], ["H", 0.3333, 1.0, 0.3363], ["H", 0.1667, 0.1667, 0.3363], ["H", 0.3333, 0.5, 0.3363], ["H", 0.5, 0.8333, 0.3363], ["H", 0.6667, 0.6667, 0.3363], ["H", 0.6667, 0.1667, 0.3363], ["H", 0.8333, 0.5, 0.3363], ["H", 0.0, 0.8333, 0.3363], ["H", 1.0, 0.3333, 0.3363], ["Ga", 0.0044, 0.5047, 0.9992], ["Ga", 0.1672, 0.8347, 0.0018], ["Ga", 0.0024, 0.0041, 0.9999], ["Ga", 0.1719, 0.3357, 0.9987], ["Ga", 0.3345, 0.6683, 0.9995], ["Ga", 0.3378, 0.1725, 0.998], ["Ga", 0.5018, 0.5055, 0.9969], ["Ga", 0.6645, 0.8396, 0.9988], ["Ga", 0.4979, 0.0023, 0.9986], ["Ga", 0.6699, 0.3431, 0.9974], ["Ga", 0.8347, 0.671, 0.0072], ["Ga", 0.8344, 0.1719, 0.0075], ["N", 0.1685, 0.6677, 0.0141], ["N", 0.3337, 0.005, 0.0135], ["N", 0.1688, 0.1689, 0.0131], ["N", 0.3364, 0.5031, 0.0132], ["N", 0.4994, 0.8375, 0.0136], ["N", 0.5046, 0.3418, 0.0126], ["N", 0.6671, 0.6723, 0.0127], ["N", 0.8338, 0.0031, 0.0137], ["N", 0.6662, 0.172, 0.0127], ["N", 0.8375, 0.5046, 0.0136], ["N", 0.0008, 0.8377, 0.0147], ["N", 0.0045, 0.3371, 0.0135], ["Ga", 0.1677, 0.6668, 0.0544], ["Ga", 0.3338, 0.0017, 0.054], ["Ga", 0.1682, 0.1677, 0.0538], ["Ga", 0.3342, 0.5007, 0.0538], ["Ga", 0.4991, 0.8338, 0.054], ["Ga", 0.4999, 0.3346, 0.0533], ["Ga", 0.6638, 0.6665, 0.0545], ["Ga", 0.8334, 0.9985, 0.055], ["Ga", 0.6637, 0.1667, 0.0545], ["Ga", 0.8337, 0.4985, 0.0548], ["Ga", 0.002, 0.8355, 0.0556], ["Ga", 0.0034, 0.3359, 0.0549], ["N", 0.0, 0.5, 0.068], ["N", 0.1667, 0.8333, 0.068], ["N", 0.0, 0.0, 0.068], ["N", 0.1667, 0.3333, 0.068], ["N", 0.3333, 0.6667, 0.068], ["N", 0.3333, 0.1667, 0.068], ["N", 0.5, 0.5, 0.068], ["N", 0.6667, 0.8333, 0.068], ["N", 0.5, 0.0, 0.068], ["N", 0.6667, 0.3333, 0.068], ["N", 0.8333, 0.6667, 0.068], ["N", 0.8333, 0.1667, 0.068], ["Ga", 0.0, 0.5, 0.1091], ["Ga", 0.1667, 0.8333, 0.1091], ["Ga", 0.0, 0.0, 0.1091], ["Ga", 0.1667, 0.3333, 0.1091], ["Ga", 0.3333, 0.6667, 0.1091], ["Ga", 0.3333, 0.1667, 0.1091], ["Ga", 0.5, 0.5, 0.1091], ["Ga", 0.6667, 0.8333, 0.1091], ["Ga", 0.5, 0.0, 0.1091], ["Ga", 0.6667, 0.3333, 0.1091], ["Ga", 0.8333, 0.6667, 0.1091], ["Ga", 0.8333, 0.1667, 0.1091], ["N", 0.1667, 0.6667, 0.1226], ["N", 0.3333, 1.0, 0.1226], ["N", 0.1667, 0.1667, 0.1226], ["N", 0.3333, 0.5, 0.1226], ["N", 0.5, 0.8333, 0.1226], ["N", 0.5, 0.3333, 0.1226], ["N", 0.6667, 0.6667, 0.1226], ["N", 0.8333, 1.0, 0.1226], ["N", 0.6667, 0.1667, 0.1226], ["N", 0.8333, 0.5, 0.1226], ["N", 0.0, 0.8333, 0.1226], ["N", 1.0, 0.3333, 0.1226], ["Ga", 0.1667, 0.6667, 0.1637], ["Ga", 0.3333, 1.0, 0.1637], ["Ga", 0.1667, 0.1667, 0.1637], ["Ga", 0.3333, 0.5, 0.1637], ["Ga", 0.5, 0.8333, 0.1637], ["Ga", 0.5, 0.3333, 0.1637], ["Ga", 0.6667, 0.6667, 0.1637], ["Ga", 0.8333, 1.0, 0.1637], ["Ga", 0.6667, 0.1667, 0.1637], ["Ga", 0.8333, 0.5, 0.1637], ["Ga", 0.0, 0.8333, 0.1637], ["Ga", 1.0, 0.3333, 0.1637], ["N", 0.0, 0.5, 0.1771], ["N", 0.1667, 0.8333, 0.1771], ["N", 0.0, 0.0, 0.1771], ["N", 0.1667, 0.3333, 0.1771], ["N", 0.3333, 0.6667, 0.1771], ["N", 0.3333, 0.1667, 0.1771], ["N", 0.5, 0.5, 0.1771], ["N", 0.6667, 0.8333, 0.1771], ["N", 0.5, 0.0, 0.1771], ["N", 0.6667, 0.3333, 0.1771], ["N", 0.8333, 0.6667, 0.1771], ["N", 0.8333, 0.1667, 0.1771], ["Ga", 0.0, 0.5, 0.2182], ["Ga", 0.1667, 0.8333, 0.2182], ["Ga", 0.0, 0.0, 0.2182], ["Ga", 0.1667, 0.3333, 0.2182], ["Ga", 0.3333, 0.6667, 0.2182], ["Ga", 0.3333, 0.1667, 0.2182], ["Ga", 0.5, 0.5, 0.2182], ["Ga", 0.6667, 0.8333, 0.2182], ["Ga", 0.5, 0.0, 0.2182], ["Ga", 0.6667, 0.3333, 0.2182], ["Ga", 0.8333, 0.6667, 0.2182], ["Ga", 0.8333, 0.1667, 0.2182], ["N", 0.1667, 0.6667, 0.2317], ["N", 0.3333, 1.0, 0.2317], ["N", 0.1667, 0.1667, 0.2317], ["N", 0.3333, 0.5, 0.2317], ["N", 0.5, 0.8333, 0.2317], ["N", 0.5, 0.3333, 0.2317], ["N", 0.6667, 0.6667, 0.2317], ["N", 0.8333, 1.0, 0.2317], ["N", 0.6667, 0.1667, 0.2317], ["N", 0.8333, 0.5, 0.2317], ["N", 0.0, 0.8333, 0.2317], ["N", 1.0, 0.3333, 0.2317], ["H", 0.3333, 1.0, 0.2531], ["H", 0.1667, 0.1667, 0.2531], ["H", 0.3333, 0.5, 0.2531], ["H", 0.5, 0.8333, 0.2531], ["H", 0.6667, 0.6667, 0.2531], ["H", 0.6667, 0.1667, 0.2531], ["H", 0.8333, 0.5, 0.2531], ["H", 0.0, 0.8333, 0.2531], ["H", 1.0, 0.3333, 0.2531], ["O", 0.6987, 0.2378, 0.7089], ["Sc", 0.0059, 0.9982, 0.7166], ["Sc", 0.8412, 0.6936, 0.7802], ["O", 0.0108, 0.6029, 0.6795], ["O", 0.8609, 0.0477, 0.7387], ["O", 0.7455, 0.5771, 0.6791], ["O", 0.6644, 0.0271, 0.6793], ["O", 0.1118, 0.6395, 0.8058], ["O", 0.9175, 0.7288, 0.92], ["O", 0.4236, 0.396, 0.6832], ["O", 0.2068, 0.3887, 0.8417], ["Sc", 0.077, 0.4641, 0.8286], ["O", 0.1064, 0.6146, 0.9128], ["Sc", 0.5171, 0.8455, 0.6527], ["O", 0.8362, 0.6642, 0.627], ["O", 0.683, 0.0978, 0.9016], ["O", 0.2987, 0.4011, 0.7597], ["O", 0.3013, 0.9121, 0.7869], ["O", 0.4873, 0.8458, 0.8036], ["Sc", 0.3508, 0.3573, 0.9377], ["Sc", 0.8584, 0.5233, 0.6505], ["O", 0.5517, 0.7012, 0.6766], ["O", 0.6867, 0.827, 0.9067], ["O", 0.2146, 0.4499, 0.7093], ["Pr", 0.8811, 0.8182, 0.8753], ["Sc", 0.5214, 0.06, 0.7066], ["O", 0.3326, 0.1584, 0.6288], ["Sc", 0.3223, 0.5408, 0.8707], ["O", 0.5033, 0.6937, 0.8618], ["Sc", 0.2608, 0.3506, 0.8028], ["O", 0.3554, 0.1999, 0.9603], ["O", 0.702, 0.1593, 0.7789], ["O", 0.3952, 0.267, 0.905], ["Sc", 0.6968, 0.8453, 0.7385], ["O", 0.2317, 0.1512, 0.7996], ["O", 0.3312, 0.6869, 0.6312], ["Pr", 0.2494, 0.9561, 0.6604], ["Sc", 0.0728, 0.9036, 0.9361], ["O", 0.6575, 0.8562, 0.9612], ["O", 0.5285, 0.4095, 0.7337], ["O", 0.1071, 0.8448, 0.8635], ["O", 0.4784, 0.004, 0.9606], ["O", 0.0559, 0.886, 0.7729], ["O", 0.5259, 0.647, 0.7329], ["Pr", 0.1409, 0.4953, 0.6599], ["O", 0.001, 0.4884, 0.9616], ["O", 0.4163, 0.795, 0.9106], ["O", 0.3766, 0.862, 0.682], ["O", 0.9026, 0.0522, 0.8018], ["Sc", 0.5267, 0.5298, 0.7674], ["O", 0.9799, 0.2871, 0.9151], ["Pr", 0.3725, 0.7029, 0.7138], ["O", 0.0371, 0.0508, 0.849], ["Sc", 0.9111, 0.5508, 0.9302], ["Sc", 0.1344, 0.4642, 0.9343], ["O", 0.6526, 0.8195, 0.6263], ["O", 0.8627, 0.7781, 0.8206], ["O", 0.5176, 0.0063, 0.6293], ["Sc", 0.5859, 0.5608, 0.7022], ["O", 0.1468, 0.8153, 0.9641], ["O", 0.1958, 0.1321, 0.7333], ["Sc", 0.5697, 0.8976, 0.8808], ["Sc", 0.3149, 0.3294, 0.7203], ["Sc", 0.5102, 0.9867, 0.7729], ["O", 0.0723, 0.354, 0.7913], ["Sc", 0.8857, 0.1759, 0.7723], ["O", 0.9347, 0.3215, 0.7406], ["O", 0.7452, 0.9521, 0.8544], ["O", 0.4503, 0.5215, 0.8059], ["O", 0.9943, 0.1207, 0.6881], ["O", 0.9316, 0.6267, 0.7478], ["O", 0.8233, 0.7935, 0.7182], ["O", 0.5271, 0.4922, 0.6281], ["O", 0.687, 0.5017, 0.7817], ["O", 0.2132, 0.6478, 0.7485], ["Sc", 0.3194, 0.8361, 0.9427], ["O", 0.5025, 0.5298, 0.9583], ["Sc", 0.9354, 0.6923, 0.7067], ["Sc", 0.4773, 0.3081, 0.6526], ["O", 0.3985, 0.9078, 0.8593], ["Sc", 0.8409, 0.2855, 0.8892], ["Pr", 0.2292, 0.0861, 0.8773], ["O", 0.912, 0.3048, 0.8487], ["Sc", 0.5144, 0.705, 0.9345], ["O", 0.5439, 0.9125, 0.7366], ["Pr", 0.7022, 0.3426, 0.7511], ["Sc", 0.1388, 0.444, 0.7498], ["Sc", 0.1243, 0.7316, 0.7706], ["Pr", 0.8434, 0.0288, 0.9303], ["O", 0.1396, 0.3246, 0.6296], ["O", 0.2133, 0.6283, 0.8548], ["O", 0.3353, 0.6745, 0.9609], ["Sc", 0.9072, 0.1202, 0.8407], ["O", 0.8214, 0.1336, 0.6242], ["Sc", 0.6705, 0.6708, 0.6456], ["O", 0.4578, 0.1084, 0.7476], ["O", 0.7805, 0.4091, 0.9035], ["O", 0.0142, 0.0029, 0.6289], ["Sc", 0.7041, 0.1715, 0.6497], ["Pr", 0.6253, 0.761, 0.8204], ["Sc", 0.3129, 0.803, 0.8238], ["O", 0.0868, 0.8878, 0.6968], ["O", 0.3202, 0.4991, 0.9127], ["Sc", 0.2645, 0.0621, 0.7662], ["O", 0.9832, 0.983, 0.9623], ["O", 0.9074, 0.2965, 0.668], ["Sc", 0.0278, 0.9725, 0.8099], ["O", 0.0248, 0.0067, 0.905], ["O", 0.6747, 0.334, 0.6323], ["O", 0.0011, 0.5156, 0.6257], ["O", 0.6925, 0.3631, 0.96], ["O", 0.4433, 0.142, 0.6783], ["Pr", 0.5441, 0.2021, 0.9288], ["Sc", 0.9839, 0.1465, 0.6469], ["Sc", 0.8575, 0.1919, 0.7051], ["O", 0.1823, 0.3434, 0.9606], ["O", 0.6972, 0.7485, 0.7735], ["O", 0.2564, 0.9397, 0.9137], ["Sc", 0.2181, 0.7764, 0.8839]]}, "definitions": "The barrier for holes is the channel's valence edge less the insulator's, and that for electrons is the insulator's conduction edge less the channel's. By our own rule, the glass's valence edge passes over one filled level for every 20 anions, which in oxides usually puts it 0.2 to 0.7 eV under the highest, and with nitrogen can put it further. Its conduction edge passes over up to as many empty levels that are spread over fewer than ten atoms.", "run_times": ["r²SCAN and HSE06 on the channel's crystal in our DFT code (4 atoms): 11 s on 16 vCPUs (Intel Xeon).", "melt, quench and vibrations of the glass with PET-MAD, 6 runs (100 atoms): 1,123 to 3,003 s each on 4 vCPUs (AMD EPYC, Intel Xeon).", "r²SCAN relaxation of the glass in our DFT code, 6 runs (100 atoms): 107 to 487 s each on 16 vCPUs (AMD EPYC, Intel Xeon).", "levels of the glass in our DFT code, once with HSE06 and twice with dielectric-dependent PBE0, 6 runs (100 atoms): 271 to 614 s each on 16 vCPUs (AMD EPYC, Intel Xeon).", "melt and quench of the insulator on the channel with PET-MAD, 10 runs (287 atoms): 831 to 2,066 s each on 16 vCPUs (AMD EPYC).", "r²SCAN relaxation of the stack in our DFT code, 10 runs (377 atoms): 395 to 1,135 s each on 16 vCPUs (AMD EPYC, Intel Xeon)."]}